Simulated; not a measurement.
{"formula": "RaAt2", "space_group": "Fm-3m", "property": "spin–orbit splittings at the band edges", "method": {"name": "r²SCAN with spin–orbit coupling", "program": "dft", "known_error": "In our tests on 11 semiconductors with no atom heavier than tellurium, r²SCAN's split-off energies were typically 5% under the measured ones (in Carrier and Wei, arXiv:cond-mat/0403409), while its gaps are usually too narrow, and its spin splittings have had only one test against measurement (Sakano et al., arXiv:1205.3005)."}, "notes": ["The bands, and so the gap, were made self-consistent with spin–orbit coupling, with no atom moved.", "The crystal has an inversion, which with time reversal keeps every level twofold, so no band's spins are split.", "Coordinates of k are in the reciprocal axes of the conventional cell.", "The remaining notes are on the crystal's structure and ground state.", "Nearly all the compounds of At and Ra from which the hull is built are copies of like elements' compounds, so a missing competing phase is likelier than usual.", "Spin–orbit coupling, left out unless a result names it, is strong in At. In our r²SCAN tests it raised four astatides' formation energies by 0.2 eV per At atom, lowered KAtF₄'s by as much, and narrowed the astatides' gaps by up to 0.9 eV.", "The gap in r²SCAN+rVV10 is typically 20 to 30% too narrow, by our tests.", "With spin–orbit coupling a gap in r²SCAN+rVV10 is usually too narrow, so it needn't be nearer the real one than the gap without."], "caution": "The crystal's structure or ground state is in some doubt; see the notes after the results.", "values": {"r²SCAN_gap_without_the_coupling_eV": 3.19, "r²SCAN_gap_with_the_coupling_eV": 2.62, "valence_top_at": "near k = (0.27, 0, 0)", "conduction_bottom_at": "Γ", "valence_spin_splitting_meV": 0, "valence_spin_splitting_coefficient_α_eV_Å": 0, "conduction_spin_splitting_meV": 0, "conduction_spin_splitting_coefficient_α_eV_Å": 0}, "structure": {"cell": {"a": 8.629}, "sites": [["Ra", "4a", 0, 0, 0], ["At", "8c", 0.25, 0.25, 0.25]], "relaxed_in": "r²SCAN+rVV10", "starting_structure": "a guess, made by putting other elements into another crystal's structure, with its cell estimated from like compounds, by learned potentials and a fit to DFT's volumes"}, "ground_state": {"method": "r²SCAN+rVV10", "program": "dft", "energy_above_hull_meV_per_atom": 39, "magnetic_order": "none"}, "notes_on_the_results": {"notes": ["Without the coupling, neither edge is a threefold level that lies clear of the other bands, so no split-off energy is given.", "The remaining notes are on the crystal's structure and ground state.", "The crystal lies 39 meV per atom above another structure of this formula, one built by analogy with a form of BaI₂, in space group Pnma."]}, "run_times": {"this_property": ["r²SCAN single point, 2 runs (3 atoms): 2 s (4×4×4 k-mesh) and 4 s (6×6×6 k-mesh) on 4 vCPUs (Intel Xeon).", "r²SCAN single point with band energies, 2 runs (3 atoms, 4×4×4 k-mesh): 6 s (bands at 12 k-points) and 8 s (bands at 32 k-points) on 4 vCPUs (Intel Xeon).", "r²SCAN+SOC single point with band energies (3 atoms, 4×4×4 k-mesh, with a search for the band edges over many further k-points): 25 s on 16 vCPUs (Intel Xeon).", "Together these used 8.0 vCPU-minutes."]}}